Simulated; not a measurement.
{"formula": "Nb2Si", "space_group": "I4/mcm", "property": "optical response and colour of a metal", "method": {"name": "r²SCAN", "program": "dft", "known_error": "In our tests on 21 metals, its reflectance near 633 nm missed the measured one by 4 percentage points in the median, but by 19 to 28 in copper, TiN and AuAl₂, and in an earlier test by 38 in VN."}, "notes": ["The spectrum is that of independent particles, without local fields or spin–orbit coupling. The free electrons' damping isn't calculated, but taken as 0.1 eV. The transitions between bands are smeared by 0.1 eV, and their lifetimes, which would smooth peaks and dips, are left out.", "A reflectance is a flat surface's at normal incidence, and the colour is that of its mirror reflection in daylight. They and ε are means over polarisations. The film is free-standing and has that mean ε, and the sunlight is AM1.5G. The sphere is far smaller than the wavelength, and a value for a range is a mean over photon energy.", "The lowest plasmon is taken as the first energy at which ε₁ rises through zero with an ε₂ under 2, or under 5 if that zero is sharp. The strongest peak of energy loss can lie far higher. Over 8 eV ε₁ often grazes zero, so the plasmon can be many eV wide, and another zero could have counted. Its energy hasn't been tested against measurement."], "structure": {"cell": {"a": 6.186, "c": 5.11}, "sites": [["Nb", "8h", 0.1637, 0.6637, 0], ["Si", "4a", 0, 0, 0.25]], "relaxed_in": "r²SCAN", "starting_structure": "a calculated one, made by putting other elements into a structure from the Materials Project or the Crystallography Open Database and relaxing it with the learned potential PET-OMat"}, "values": {"unscreened_plasma_energy_of_free_electrons_eV": 3.41, "least_unscreened_plasma_energy_over_polarisations_eV": 2.98, "polarisation_of_plasmon_and_onset": "along c", "lowest_plasmon_eV": 20.59, "interband_onset_eV": null, "reflectance_percent": {"450 nm": 55, "550 nm": 54, "633 nm": 56, "650 nm": 56}, "permittivity_at_633_nm": {"ε1": 4.5, "ε2": 27}, "interband_ε2": {"0.5 eV": 75, "0.75 eV": 45, "1 eV": 32, "1.25 eV": 30, "1.5 eV": 27, "2 eV": 27, "3 eV": 17, "5 eV": 10}, "colour_CIELAB": {"L*": 79, "a*": 1, "b*": 0, "C*": 1}, "sunlight_absorbed_by_an_opaque_piece_percent": 42, "daylight_through_a_10_nm_film_percent": 18, "width_of_hyperbolic_range_eV": 0.0, "absorption_of_a_small_sphere_in_water_um2_per_um3": {"400 to 700 nm": 11, "700 to 1350 nm": 4.7}, "mean_interband_ε2_from_800_to_2500_nm": 38}, "ground_state": {"method": "r²SCAN", "program": "dft", "energy_above_hull_meV_per_atom": 25, "magnetic_order": "none"}, "notes_on_the_results": {"notes": ["The free electrons' plasma energy is 3.41 eV (3.0 across c and 4.1 along c). The plasmon is given for light polarised along c, where the crystal conducts best. That polarisation's ε₁ first rises through zero at 1.54 eV, but with an ε₂ of 18 that is too damped to count as a plasmon. The lowest zero that is sharp, or has little loss, is the plasmon at 20.59 eV.", "For light polarised along c, the ε₂ of the transitions between bands is already over 1 at 0.3 eV, the lowest energy that is looked at, so no onset is given. A clear window, in which it stays under 1 just above the plasmon, is looked for only where the plasmon lies under 5 eV.", "At 633 nm, depending on the polarisation, it reflects 58% across c and 52% along c, a contrast of 6 points.", "The absorption of a small sphere of it in water has no strong, clear peak between 0.5 and 5 eV, but rises to 49 μm² per μm³ by 5 eV. The sphere's plasmon needs ε₁ near −3.5 and a small ε₂.", "From 3.15 eV to 4.26 eV, ε₁ is negative for one polarisation and positive for another, and that is the widest of several such stretches. But to count as hyperbolic it has to be larger in size than ε₂ in both, and no such range is 0.05 eV wide. Within that stretch it comes nearest at 3.73 eV, where ε is −2.1 + 13i across c and 2.0 + 12i along c."]}, "run_times": {"this_property": ["r²SCAN single point with independent-particle optics (6 atoms, 9×9×9 k-mesh, 50 empty bands): 5.1 min on 4 vCPUs (AMD EPYC)."]}}